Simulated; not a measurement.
{"guest": "B", "face": "tetragonal MoSi₂(112)", "about": "B in place of Si, from the face inwards. That bears on whether it gathers at the face of a growing film of MoSi2, or is buried in it. The face was cut from the crystal with a = 3.22, c = 7.87 Å, with Si outermost. Its outer atoms shift off their symmetric places, in patterns that lie within 0.02 eV a cell of one another.", "method": "Plane-wave PAW DFT in VASP 6.6.1, with its usual datasets at 450 eV. rev-vdW-DF2 made the structures, from the proposals of the learned potential PET-MAD. RPBE, BEEF-vdW and r²SCAN+rVV10 are single points on those, with all lengths scaled to each one's own lattice. The face is an ideal one, in a small cell with no other defect, and energies are electronic unless they say otherwise. The slab is Mo20Si48, 10.3 Å thick with its lowest 20 atoms held, in a cell of 0.83 nm² by 24 Å. Its k-mesh is 3×2 shifted for structures and 4×4 shifted for energies, which are extrapolated from a Gaussian smearing of 0.2 eV, and have a dipole correction. The slab's runs have no spin, and each state was tested for a magnet from one start in rev-vdW-DF2. As the clean slab relaxed, an atom moved by 0.34 Å from the ideal cut. Against rev-vdW-DF2's, lengths are +0.5% in RPBE, +0.0% in BEEF-vdW, -0.5% in r²SCAN+rVV10. The guest is counted from BH3 less 3/2 H2, in the gas, and the atom that it replaces from solid Si, which needn't be in equilibrium with this compound.", "search": "One Si atom was replaced in each of 4 of its planes. At each site, PET-MAD relaxed 32 starts up to 1.5 Å off the site, and DFT the lowest one or two that stayed within 2.4 Å of it and left the other atoms on theirs. Any structure in which whole planes of the film had slid was set aside, even if lower, since these values are for the unfaulted film. The guest may be lower between the atoms, on top of the face, or where a neighbour has filled the site, none of which is sought here, and nor is any barrier.", "known_errors": ["Our check against measurements, mostly quoted ones, had only lone atoms in pure metals, with no halogen and only two on a lattice site. It added the interstitials' zero-point energies. For the deepest H's energy against the enthalpy of solution in the bulk, in 14 cases (H), rev-vdW-DF2 was off by a mean 0.11 eV (24% of their mean size), and by 21% in the changes between them, which met our mark. The first figure is 42% in RPBE, 52% in BEEF-vdW and 23% in r²SCAN+rVV10. For the face's state against the deepest, beside the enthalpy of segregation, in 15 cases (C, S, Si and H), rev-vdW-DF2 was off by a mean 0.29 eV (23% of their mean size), and by 56% in the changes between them, which missed our mark. The first figure is 25% in RPBE, 25% in BEEF-vdW and 30% in r²SCAN+rVV10. Those on a lattice site were off by 0.70 eV (50%) and 0.75 eV (79%), against measurements that we had marked beforehand as weak.", "In random samples, the differences between a case's states and tops moved by a mean 0.01 eV (1% of their mean size) and at most 0.10 eV, in 174 cases, with two more k-points each way in rev-vdW-DF2. Lone atoms' formation energies then moved by a mean 0.01 eV (1% of their mean size) and at most 0.14 eV, in 171 cases. The Bader charges' grid wasn't tested.", "Our DFT code, a second code with its own datasets, differed on the energies between states and tops by a mean 0.02 eV (1% of their mean size) and at most 0.14 eV, in 122 cases, and in r²SCAN+rVV10 by a mean 0.02 eV (1% of their mean size) and at most 0.15 eV, in 122 cases. It didn't repeat the formation energies.", "On lattice sites, a larger slab moved those differences in rev-vdW-DF2 by a mean 0.11 eV (13% of their mean size) and at most 0.53 eV, in 18 cases, and the formation energies by a mean 0.09 eV (5% of their mean size) and at most 0.59 eV, in 20 cases.", "Between the atoms, a larger slab moved those differences in rev-vdW-DF2 by a mean 0.08 eV (4% of their mean size) and at most 0.37 eV, in 9 cases, and the formation energies by a mean 0.05 eV (4% of their mean size) and at most 0.20 eV, in 9 cases.", "With three times the starts, on the same potential, 1 of 119 states and 1 of 15 tops were new or over 0.05 eV lower."], "sites": [{"site_under_the_outermost_atoms_Å": 0.0, "the_guest_lies": "beside or over the vacancy, rather than in it", "formation_energy_eV": {"rev-vdW-DF2": -0.46, "RPBE": -0.26, "BEEF-vdW": -0.37, "r²SCAN+rVV10": -0.51, "range": "0.25 eV, 62% of their mean size", "signs": "agree"}, "energy_over_that_at_4.4_Å_eV": {"rev-vdW-DF2": -1.16, "RPBE": -1.24, "BEEF-vdW": -1.3, "r²SCAN+rVV10": -1.37, "range": "0.21 eV, 17% of their mean size", "signs": "agree"}, "in_rev-vdW-DF2": {"move_off_the_site_Å": 1.61, "height_over_the_clean_face's_outermost_atoms_Å": -0.98, "nearest_neighbours_Å": {"Si": [1.97, 1.97, 1.98]}, "bader_charge_e": -1.58, "largest_move_of_a_film_atom_Å": 0.56, "it_and_its_neighbours_Å": "B 0.00 0.00 -0.98; Si 1.26 1.36 -0.30; Si 1.34 -1.28 -1.65; Si -1.25 -0.09 -2.51"}}, {"site_under_the_outermost_atoms_Å": 0.5, "the_guest_lies": "in the site", "formation_energy_eV": {"rev-vdW-DF2": -0.36, "RPBE": -0.13, "BEEF-vdW": -0.22, "r²SCAN+rVV10": -0.31, "range": "0.23 eV, 90% of their mean size", "signs": "agree"}, "energy_over_that_at_4.4_Å_eV": {"rev-vdW-DF2": -1.06, "RPBE": -1.1, "BEEF-vdW": -1.15, "r²SCAN+rVV10": -1.18, "range": "0.12 eV, 11% of their mean size", "signs": "agree"}, "in_rev-vdW-DF2": {"move_off_the_site_Å": 0.41, "height_over_the_clean_face's_outermost_atoms_Å": -0.71, "nearest_neighbours_Å": {"Si": [2.13, 2.13, 2.14], "Mo": [2.35, 2.41, 2.41]}, "bader_charge_e": -0.99, "largest_move_of_a_film_atom_Å": 1.02, "it_and_its_neighbours_Å": "B 0.00 0.00 -0.71; Si 0.00 1.97 -1.54; Si -1.49 -1.44 -0.22; Si 1.50 -1.44 -0.21; Mo 0.00 -0.35 -3.04; Mo 2.23 0.78 -1.16; Mo -2.23 0.79 -1.16"}}, {"site_under_the_outermost_atoms_Å": 2.5, "the_guest_lies": "in the site", "formation_energy_eV": {"rev-vdW-DF2": -0.02, "RPBE": 0.24, "BEEF-vdW": 0.22, "r²SCAN+rVV10": 0.13, "range": "0.26 eV, 170% of their mean size", "signs": "too near zero to tell"}, "energy_over_that_at_4.4_Å_eV": {"rev-vdW-DF2": -0.72, "RPBE": -0.74, "BEEF-vdW": -0.71, "r²SCAN+rVV10": -0.74, "range": "0.03 eV, 4% of their mean size", "signs": "agree"}, "in_rev-vdW-DF2": {"move_off_the_site_Å": 0.45, "height_over_the_clean_face's_outermost_atoms_Å": -2.71, "nearest_neighbours_Å": {"Si": [2.17, 2.18], "Mo": [2.31, 2.39, 2.4, 2.41]}, "bader_charge_e": -0.71, "largest_move_of_a_film_atom_Å": 0.6, "it_and_its_neighbours_Å": "B 0.00 0.00 -2.71; Si 0.00 1.91 -3.74; Si -0.14 -0.50 -0.60; Mo -0.01 -0.36 -5.00; Mo 2.24 0.75 -3.07; Mo 0.00 1.88 -1.22; Mo -2.26 0.75 -3.07"}}, {"site_under_the_outermost_atoms_Å": 4.4, "the_guest_lies": "in the site", "formation_energy_eV": {"rev-vdW-DF2": 0.7, "RPBE": 0.97, "BEEF-vdW": 0.93, "r²SCAN+rVV10": 0.87, "range": "0.27 eV, 31% of their mean size", "signs": "agree"}, "in_rev-vdW-DF2": {"move_off_the_site_Å": 0.19, "height_over_the_clean_face's_outermost_atoms_Å": -4.49, "nearest_neighbours_Å": {"Si": [2.39, 2.61, 2.62, 2.63, 2.73], "Mo": [2.49, 2.51, 2.52, 2.52, 2.8]}, "bader_charge_e": -0.51, "largest_move_of_a_film_atom_Å": 0.19, "it_and_its_neighbours_Å": "B 0.00 0.00 -4.49; Si 0.00 2.07 -5.67; Mo 0.00 -0.14 -6.98; Mo 2.24 0.98 -5.05; Mo -0.01 2.10 -3.10; Mo -2.25 0.98 -5.05; Si 0.00 -2.34 -5.64; Si 2.18 -1.26 -3.74; Si -2.19 -1.26 -3.75; Si -0.03 -0.16 -1.77; Mo -0.01 -2.42 -3.08"}}], "run_times": ["rev-vdW-DF2 single points on a crystal at several volumes in VASP, 2 runs (2 to 3 atoms): 395 to 444 s each on 16 vCPUs (AMD EPYC).", "RPBE single points on a crystal at several volumes in VASP, 2 runs (2 to 3 atoms): 23 to 72 s each on 16 vCPUs (AMD EPYC).", "BEEF-vdW single points on a crystal at several volumes in VASP, 2 runs (2 to 3 atoms): 395 to 454 s each on 16 vCPUs (AMD EPYC).", "r²SCAN+rVV10 single points on a crystal at several volumes in VASP, 2 runs (2 to 3 atoms): 367 to 568 s each on 16 vCPUs (AMD EPYC).", "a search with the learned potential PET-MAD, 5 runs (68 atoms): 57 to 143 s each on 16 vCPUs (AMD EPYC).", "rev-vdW-DF2 relaxation of a slab in VASP, with the learned potential PET-MAD choosing the steps, 11 runs (68 atoms): 393 to 1,249 s each on 16 vCPUs (AMD EPYC, Intel Xeon).", "rev-vdW-DF2 single point on a slab in VASP, with Bader's charges by critic2, 5 runs (68 atoms): 381 to 850 s each on 16 vCPUs (AMD EPYC, Intel Xeon).", "RPBE, BEEF-vdW and r²SCAN+rVV10 single points on a slab in VASP, 5 runs (68 atoms): 2,379 to 3,620 s each on 16 vCPUs (AMD EPYC, Intel Xeon).", "rev-vdW-DF2 test for spin in VASP, 5 runs (68 atoms): 995 to 1,367 s each on 16 vCPUs (AMD EPYC, Intel Xeon).", "rev-vdW-DF2 relaxation of a molecule, and its single points in four functionals, in VASP, 2 runs (2 to 4 atoms): 132 to 462 s each on 16 vCPUs (AMD EPYC)."]}